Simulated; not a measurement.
{"formula": "MnFeGaO4", "space_group": "Imma", "property": "infrared spectrum", "method": {"name": "r²SCAN+U (U = 1.7 eV on Mn and 2.5 eV on Fe), from the harmonic vibrations at Γ and the Born charges, with those charges from Berry phases, and with the electronic permittivity in HSE06", "program": "dft", "known_error": "In our tests of r²SCAN on 200 measured infrared and Raman lines of 41 crystals, half of the frequencies were within 1.6% and nine in ten within 7%, soft ones worst, but no intensity was compared with a measurement; none of those tests was on a magnet."}, "notes": ["In our tests HSE06's electronic permittivity was 5% below the measured one in MnO, and 7 to 25% below PBEsol+U's in four oxides.", "By symmetry, the optical modes are 5Ag + 2B1g + 4B2g + 4B3g, seen in Raman spectra alone; 8B1u + 6B2u + 6B3u, seen in infrared spectra alone; and 4Au, seen in neither.", "Only a few kinds of bond are examined in naming a mode's motion, so it may also stretch others.", "The lines are at their harmonic, transverse frequencies. Stability away from Γ wasn't calculated. Intensities are areas, averaged over directions and for a mole of the formula as it's written. A relative one has the largest as 100, and is null where symmetry forbids the line. Brackets give the direction of the field that is absorbed. Only the main shares of the kinetic energy are given.", "The remaining notes are on the crystal's structure and ground state.", "In our tests on oxides, the gap in r²SCAN with a U missed measured ones by 0.5 eV on average, and was about as often too wide as too narrow.", "r²SCAN+U can choose the wrong magnetic order, or give one to a crystal that really has none."], "values": {"infrared_active_lines": 20, "strongest_line_cm-1": 311, "its_intensity_km_per_mol": 1075, "total_intensity_km_per_mol": 5036, "highest_polar_longitudinal_frequency_cm-1": 649, "lines": [{"frequency_cm-1": 126, "symmetry": "B2u (∥ b)", "relative_intensity": 0, "raman_active": false, "kinetic_energy": "Fe 71%, Ga 23%"}, {"frequency_cm-1": 131, "symmetry": "Au", "relative_intensity": null, "raman_active": false, "kinetic_energy": "Ga 47%, Fe 46%"}, {"frequency_cm-1": 132, "symmetry": "B3u (∥ a)", "relative_intensity": 0, "raman_active": false, "kinetic_energy": "Ga 70%, Fe 22%"}, {"frequency_cm-1": 173, "symmetry": "B3u (∥ a)", "relative_intensity": 0, "raman_active": false, "kinetic_energy": "Mn 48%, Ga 42%"}, {"frequency_cm-1": 174, "symmetry": "B2u (∥ b)", "relative_intensity": 0, "raman_active": false, "kinetic_energy": "Mn 51%, Fe 38%"}, {"frequency_cm-1": 178, "symmetry": "B1u (∥ c)", "relative_intensity": 0, "raman_active": false, "kinetic_energy": "Mn 49%, Ga 24%, Fe 19%"}, {"frequency_cm-1": 190, "symmetry": "B3g", "relative_intensity": null, "raman_active": true, "kinetic_energy": "Mn 91%"}, {"frequency_cm-1": 193, "symmetry": "B2g", "relative_intensity": null, "raman_active": true, "kinetic_energy": "Mn 90%"}, {"frequency_cm-1": 193, "symmetry": "Ag", "relative_intensity": null, "raman_active": true, "kinetic_energy": "Mn 90%"}, {"frequency_cm-1": 210, "symmetry": "B1u (∥ c)", "relative_intensity": 0, "raman_active": false, "kinetic_energy": "Ga 52%, Fe 46%"}, {"frequency_cm-1": 211, "symmetry": "Au", "relative_intensity": null, "raman_active": false, "kinetic_energy": "Fe 50%, Ga 49%"}, {"frequency_cm-1": 296, "symmetry": "B2g", "relative_intensity": null, "raman_active": true, "kinetic_energy": "O 99%", "motion": "stretches Ga–O"}, {"frequency_cm-1": 298, "symmetry": "B1g", "relative_intensity": null, "raman_active": true, "kinetic_energy": "O 100%", "motion": "stretches Ga–O"}, {"frequency_cm-1": 305, "symmetry": "B3g", "relative_intensity": null, "raman_active": true, "kinetic_energy": "O 100%"}, {"frequency_cm-1": 311, "symmetry": "B2u (∥ b)", "relative_intensity": 100, "raman_active": false, "kinetic_energy": "Fe 43%, O 36%, Mn 15%"}, {"frequency_cm-1": 321, "symmetry": "B1u (∥ c)", "relative_intensity": 63, "raman_active": false, "kinetic_energy": "Ga 36%, O 28%, Mn 19%"}, {"frequency_cm-1": 324, "symmetry": "B3u (∥ a)", "relative_intensity": 31, "raman_active": false, "kinetic_energy": "Ga 43%, Mn 22%, O 19%"}, {"frequency_cm-1": 344, "symmetry": "Ag", "relative_intensity": null, "raman_active": true, "kinetic_energy": "O 100%"}, {"frequency_cm-1": 348, "symmetry": "B1g", "relative_intensity": null, "raman_active": true, "kinetic_energy": "O 100%"}, {"frequency_cm-1": 353, "symmetry": "B2u (∥ b)", "relative_intensity": 38, "raman_active": false, "kinetic_energy": "O 64%, Ga 30%", "motion": "stretches Ga–O"}, {"frequency_cm-1": 362, "symmetry": "B1u (∥ c)", "relative_intensity": 65, "raman_active": false, "kinetic_energy": "O 47%, Fe 27%, Ga 22%"}, {"frequency_cm-1": 364, "symmetry": "B2u (∥ b)", "relative_intensity": 18, "raman_active": false, "kinetic_energy": "O 68%, Fe 18%"}, {"frequency_cm-1": 367, "symmetry": "Au", "relative_intensity": null, "raman_active": false, "kinetic_energy": "O 93%"}, {"frequency_cm-1": 369, "symmetry": "B3u (∥ a)", "relative_intensity": 37, "raman_active": false, "kinetic_energy": "O 84%", "motion": "stretches Ga–O"}, {"frequency_cm-1": 386, "symmetry": "B3u (∥ a)", "relative_intensity": 43, "raman_active": false, "kinetic_energy": "O 65%, Fe 30%"}, {"frequency_cm-1": 403, "symmetry": "B1u (∥ c)", "relative_intensity": 5, "raman_active": false, "kinetic_energy": "Fe 62%, Ga 35%"}, {"frequency_cm-1": 444, "symmetry": "B3g", "relative_intensity": null, "raman_active": true, "kinetic_energy": "O 93%", "motion": "stretches Mn–O"}, {"frequency_cm-1": 456, "symmetry": "Ag", "relative_intensity": null, "raman_active": true, "kinetic_energy": "O 92%", "motion": "stretches Mn–O"}, {"frequency_cm-1": 470, "symmetry": "B2g", "relative_intensity": null, "raman_active": true, "kinetic_energy": "O 93%", "motion": "stretches Mn–O"}, {"frequency_cm-1": 499, "symmetry": "Au", "relative_intensity": null, "raman_active": false, "kinetic_energy": "O 99%", "motion": "stretches Ga–O"}, {"frequency_cm-1": 504, "symmetry": "B1u (∥ c)", "relative_intensity": 1, "raman_active": false, "kinetic_energy": "O 98%"}, {"frequency_cm-1": 523, "symmetry": "B2u (∥ b)", "relative_intensity": 19, "raman_active": false, "kinetic_energy": "O 89%", "motion": "stretches Mn–O"}, {"frequency_cm-1": 535, "symmetry": "B1u (∥ c)", "relative_intensity": 21, "raman_active": false, "kinetic_energy": "O 89%", "motion": "stretches Mn–O"}, {"frequency_cm-1": 539, "symmetry": "B3u (∥ a)", "relative_intensity": 29, "raman_active": false, "kinetic_energy": "O 88%", "motion": "stretches Mn–O"}, {"frequency_cm-1": 572, "symmetry": "B3g", "relative_intensity": null, "raman_active": true, "kinetic_energy": "O 99%"}, {"frequency_cm-1": 575, "symmetry": "B2g", "relative_intensity": null, "raman_active": true, "kinetic_energy": "O 98%", "motion": "stretches Ga–O and Mn–O"}, {"frequency_cm-1": 577, "symmetry": "Ag", "relative_intensity": null, "raman_active": true, "kinetic_energy": "O 98%"}, {"frequency_cm-1": 648, "symmetry": "B1u (∥ c)", "relative_intensity": 0, "raman_active": false, "kinetic_energy": "O 99%", "motion": "stretches Mn–O"}, {"frequency_cm-1": 666, "symmetry": "Ag", "relative_intensity": null, "raman_active": true, "kinetic_energy": "O 100%", "motion": "stretches Mn–O"}]}, "structure": {"cell": {"a": 5.982, "b": 6.015, "c": 8.522}, "sites": [["Mn", "4e", 0, 0.25, 0.6237], ["Fe", "4a", 0, 0, 0], ["Ga", "4c", 0.25, 0.25, 0.25], ["O", "8h", 0, 0.029, 0.2392], ["O", "8i", 0.2278, 0.25, 0.0155]], "relaxed_in": "r²SCAN+U (U = 1.7 eV on Mn and 2.5 eV on Fe)", "starting_structure": "a calculated one from the Materials Project"}, "ground_state": {"method": "r²SCAN+U", "program": "dft", "energy_above_hull_meV_per_atom": 8, "magnetic_order": "ferrimagnetic"}, "notes_on_the_results": {"notes": ["The Born charges, as means over directions and each element's atoms, are 2.25 for Mn, 3.52 for Fe, 3.14 for Ga and −2.23 for O. A line's dipole needn't follow from the mean Born charges, since their principal values run from 2.79 to 4.58 for Fe and from 2.43 to 4.18 for Ga."]}, "run_times": {"this_property": ["r²SCAN+U finite-difference Γ-point phonons with their ground state (14 atoms, 144 k-points, spin-polarised): 3.0 min on 16 vCPUs (AMD EPYC).", "r²SCAN+U single point with Berry-phase polarisation, 16 runs (14 atoms, 7×7×7 k-mesh, spin-polarised): 17 s to 1.7 min each on 16 vCPUs, summing to 9.8 min.", "HSE06 single point (14 atoms, 4×4×4 k-mesh, spin-polarised): 28 s on 16 vCPUs (Intel Xeon).", "HSE06 DFPT permittivity and Born charges with their ground state (14 atoms, 4×4×4 k-mesh, further k-points of its own for the field's response, spin-polarised): 3.0 min on 32 vCPUs (AMD EPYC).", "Together these used 5.2 vCPU-hours."]}}